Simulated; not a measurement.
{"formula": "NaYTe4O10", "space_group": "P4_2/nbc", "property": "relaxed structure and ground state", "method": {"name": "PBEsol", "program": "VASP 6.6.1", "in_general": "The crystal is relaxed with density functional theory in VASP, a plane-wave PAW code, using PBEsol, a GGA functional, with spin. DFT starts from a learned potential's guess (PET-MAD or PET-OMat) where that lies near the starting structure, and from the starting structure too where the guess goes far. A few collinear magnetic orders are tried wherever a moment survives, and the relaxation keeps the starting symmetry unless such an order lowers it. All this is at 0 K, for perfectly ordered crystals, without zero-point energy, spin–orbit coupling, a Hubbard U or long-range dispersion forces. VASP gives the energies, forces and stresses, and our own optimiser moves the atoms and the cell, with the stress corrected for the finite cutoff."}, "values": {"volume_Å3_per_atom": 16.74, "density_g_per_cm3": 4.85, "formation_energy_eV_per_atom": -1.631, "band_gap_eV": 3.08, "least_direct_gap_eV": 3.08, "magnetic_order": "none"}, "structure": {"origin_choice": 2, "cell": {"a": 8.95, "c": 13.377}, "sites": [["Na", "4c", 0.25, 0.25, 0.25], ["Y", "4a", 0.25, 0.25, 0], ["Te", "16k", 0.0329, 0.5586, 0.119], ["O", "8j", 0.5465, 0.5465, 0.25], ["O", "16k", 0.0262, 0.1271, 0.9493], ["O", "16k", 0.092, 0.174, 0.373]], "relaxed_in": "PBEsol", "starting_structure": "a measured one from the Crystallography Open Database", "before_relaxation": {"space_group": "P4_2/nbc", "origin_choice": 2, "cell": {"a": 8.934, "c": 13.485}, "sites": [["Na", "4c", 0.25, 0.25, 0.25], ["Y", "4a", 0.25, 0.25, 0], ["Te", "16k", 0.0348, 0.5557, 0.1218], ["O", "8j", 0.5466, 0.5466, 0.25], ["O", "16k", 0.03, 0.1254, 0.9464], ["O", "16k", 0.0924, 0.1694, 0.3716]]}}, "measured": ["Measured at 298 K: a = 8.934 Å and c = 13.485 Å (Kim et al., Inorganic Chemistry, 2014; COD 4341953). The relaxed volume is 0.5% smaller. In the measured cell, the relaxed fractional coordinates put every atom within 0.06 Å of its measured place."], "notes_on_the_results": {"notes": ["Relaxed NaYTe₄O₁₀: space group P4_2/nbc, 64 atoms in the primitive cell, 16.74 Å³ per atom, 4.85 g/cm³", "Neighbours: Na has 6 O (4 at 2.27 and 2 at 2.58 Å). Y has 8 O (4 at 2.31 and 4 at 2.38 Å). Te has 4 O (3 at 1.88 to 1.99 and 1 at 2.41 Å) [TeO₃ trigonal pyramid]. O1 has 2 Te at 1.99 Å (136° apart) and 1 Na at 2.58 Å. O2 has 2 Te at 1.90 and 2.41 Å and 1 Y at 2.38 Å. O3 has 1 Te at 1.88 Å, 1 Na at 2.27 Å and 1 Y at 2.31 Å. The shortest Na–Y distance is 3.34 Å.", "Formation energy: −1.631 eV per atom, from bcc Na (space group Im-3m), hcp Y (space group P6_3/mmc), trigonal Te (space group P3_121) and O₂ molecules.", "Magnetism: no moments survive from a start with parallel spins.", "Band gap (PBEsol): 3.08 eV, direct, at Γ. The valence bands are as high at a point near k = (0, 0, 0.22), to within 0.01 eV. Here k is in the reciprocal axes of the conventional cell."]}, "run_times": {"this_calculation": ["The learned potential PET-MAD, first guess at the structure, which DFT may not use (64 atoms): 19 s on 4 vCPUs (AMD EPYC).", "VASP, PBEsol single point, 2 runs (64 atoms): 7.8 min (36 k-points) and 8.2 min (4 k-points, spin-polarised, light settings) on 32 vCPUs.", "The learned potential PET-OMat, finite-difference Hessian to precondition DFT's relaxation (64 atoms): 13 s on 4 vCPUs (AMD EPYC).", "VASP, PBEsol relaxation (64 atoms, 4 k-points, 4 steps): 10 min on 32 vCPUs (Intel Xeon).", "VASP, PBEsol single point with band energies (64 atoms, 8 k-points, bands at 60 k-points): 25 min on 32 vCPUs (AMD EPYC).", "Together these used 27 vCPU-hours."]}}